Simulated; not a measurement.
{"formula": "Zr2AgZn2", "space_group": "P4/mbm", "property": "relaxed structure and formation energy", "method": {"name": "r²SCAN", "program": "dft", "known_error": "On alloys and other crystals with few anions or none in our tests, it missed measured formation enthalpies by 0.05 eV per atom and volumes by 1.5% on average. Its competing phases and elements may have used any of our builds. Put on one zero, their energies agreed within 0.13 meV per atom in nine of ten, but about one magnetic run in fifty ended in another state."}, "notes": ["A learned potential took the relaxation's first steps, and DFT finished it. No distortion of lower symmetry was looked for, except any that an order of spins or orbitals brings, so the crystal may be unstable against one.", "The hull is built from a list of measured and predicted phases of these elements, in the same method. Most of those were relaxed by a learned potential and then loosely by DFT, which in a few left the potential's cell as it was.", "In our tests the cohesive energies of 22 transition metals missed by 0.4 eV per atom on average, and a compound carries its elements' errors in proportion.", "The states at the Fermi level are averaged over about 0.1 eV.", "The formation energy is relative to ω-Zr (lower in r²SCAN than its usual form), fcc Ag and hcp Zn.", "Our list of phases has no other structure of this formula, so none was compared."], "values": {"formation_energy_eV_per_atom": -0.235, "energy_above_hull_meV_per_atom": 38, "cohesive_energy_eV_per_atom": 3.67, "band_gap_eV": 0.0, "states_at_fermi_level_per_eV_per_atom": 0.63, "unenhanced_sommerfeld_coefficient_mJ_per_K2_per_mol_of_atoms": 1.49, "density_g_per_cm3": 7.63, "volume_Å3_per_atom": 18.33, "magnetic_order": "none", "dimensions_of_bonding": 3, "is_polar": false, "nearest_neighbours_Å": {"Zn–Zn": 2.5, "Ag–Zn": 2.65, "Zr–Zn": 2.77}, "neighbours": {"Zr": "6 Zn (2 at 2.77 and 4 at 2.86 Å), 4 Ag at 3.21 Å and 5 Zr (1 at 3.24 and 4 at 3.55 Å)", "Ag": "4 Zn at 2.65 Å and 8 Zr at 3.21 Å [cuboctahedron]", "Zn": "1 Zn at 2.50 Å, 2 Ag at 2.65 Å and 6 Zr (2 at 2.77 and 4 at 2.86 Å)"}, "lowest_mixture_of_other_formulas": [{"formula": "ZrZn2", "space_group": "Fd-3m", "share_of_atoms": 0.6, "formation_energy_eV_per_atom": -0.374, "structure_is_from": "the Materials Project"}, {"formula": "ZrAg", "space_group": "P4/nmm", "share_of_atoms": 0.4, "formation_energy_eV_per_atom": -0.123, "structure_is_from": "the Materials Project"}], "energy_above_that_mixture_meV_per_atom": 38}, "structure": {"cell": {"a": 6.764, "c": 4.006}, "sites": [["Zr", "4g", 0.1693, 0.6693, 0], ["Ag", "2b", 0, 0, 0.5], ["Zn", "4h", 0.3695, 0.8695, 0.5]], "relaxed_in": "r²SCAN", "before_relaxation": {"source": "a calculated one from the Alexandria database", "space_group": "P4/mbm", "cell": {"a": 6.808, "c": 4.046}, "sites": [["Zr", "4g", 0.1685, 0.6685, 0], ["Ag", "2b", 0, 0, 0.5], ["Zn", "4h", 0.3689, 0.8689, 0.5]]}}, "notes_on_the_results": {"notes": ["No lower state came from starting with parallel or opposed spins."]}, "run_times": {"relaxation_and_ground_state": ["The learned potential PET-MAD, first guess at the structure, which DFT may not use (10 atoms): 12 s on 4 vCPUs (Intel Xeon).", "r²SCAN single point, 9 runs (10 atoms): from 9 s (180 k-points, light settings) to 42 s (180 k-points, spin-polarised, light settings) on 4 vCPUs, summing to 2.8 min.", "r²SCAN single point, 3 runs (20 atoms, 96 k-points, spin-polarised, light settings): 10 to 17 s each on 16 vCPUs (AMD EPYC), summing to 38 s.", "r²SCAN relaxation (10 atoms, 192 k-points, 4 steps): 18 s on 4 vCPUs (AMD EPYC).", "r²SCAN single point with band energies (10 atoms, 224 k-points, bands at 138 k-points): 9 s on 16 vCPUs (AMD EPYC).", "Together these used 26 vCPU-minutes."]}}